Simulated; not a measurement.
{"formula": "CsBe2InF8", "space_group": "C2/m", "property": "electric field gradients and quadrupole couplings", "method": {"name": "r²SCAN", "program": "dft", "known_error": "In our tests on 74 crystals, 83 quadrupole couplings of various elements lay typically 10% from the measured ones, and within 25% four times in five, though small ones can be far off."}, "notes": ["The gradients are for atoms at rest. Vzz is the tensor's principal value of largest size. A coupling is the size of eQVzz/h, for the isotope's tabulated quadrupole moment Q (Stone, IAEA, INDC(NDS)-0833, 2021). A site's number counts its element's sites in the structure's order.", "Spin–orbit coupling is left out, which can move the gradients at and beside In. In our tests it moved some heavy elements' by next to nothing, and Bi's in Bi₂Se₃ by over half.", "The remaining notes are on the crystal's structure and ground state.", "The gap of a halide in r²SCAN is typically 25 to 35% too narrow, by our tests."], "values": {"sites": {"Cs": {"Vzz_1e21_V_per_m2": -4.78, "asymmetry": 0.79, "isotope": "133Cs", "quadrupole_coupling_size_MHz": 0.396, "highest_NQR_line_MHz": 0.079}, "Be": {"Vzz_1e21_V_per_m2": -0.42, "asymmetry": 0.08, "isotope": "9Be", "quadrupole_coupling_size_MHz": 0.541, "highest_NQR_line_MHz": 0.271}, "In": {"Vzz_1e21_V_per_m2": -1.59, "asymmetry": 0.4, "Vzz_axis": "at 34° to its shortest bond (to F)", "isotope": "115In", "quadrupole_coupling_size_MHz": 29.7, "highest_NQR_line_MHz": 4.89}, "F1": {"Vzz_1e21_V_per_m2": 10.9, "asymmetry": 0.29}, "F2": {"Vzz_1e21_V_per_m2": 5.38, "asymmetry": 0.01}, "F3": {"Vzz_1e21_V_per_m2": 9.92, "asymmetry": 0.29}}}, "structure": {"cell": {"a": 8.366, "b": 5.4, "c": 8.661, "beta": 96.04}, "sites": [["Cs", "2a", 0, 0, 0], ["Be", "4i", 0.3784, 0, 0.6964], ["In", "2c", 0, 0, 0.5], ["F", "4i", 0.2466, 0, 0.553], ["F", "4i", 0.3195, 0, 0.8518], ["F", "8j", 0.0144, 0.2646, 0.3274]], "relaxed_in": "r²SCAN", "starting_structure": "a calculated one from the Alexandria database"}, "ground_state": {"method": "r²SCAN", "program": "dft", "energy_above_hull_meV_per_atom": 15, "magnetic_order": "none"}, "notes_on_the_results": {"notes": ["By Löwdin's projections, In's p orbital along the axis of Vzz holds 0.30 electrons, and the two across it 0.30 each on average. These counts move charge from anions to cations, so they compare only between sites with like neighbours, and to about 0.03 electron. In our tests an imbalance of under 0.2 electron followed the gradient poorly."]}, "run_times": {"this_property": ["r²SCAN single point with electric field gradients (12 atoms, 243 k-points): 20 s on 4 vCPUs (Intel Xeon).", "r²SCAN single point (12 atoms, 243 k-points): 34 s on 4 vCPUs (Intel Xeon).", "Together these used 3.6 vCPU-minutes."]}}